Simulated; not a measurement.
{"material": "amorphous Si₄₄Ge₁₉Te₃₇", "family": "selector and phase-change alloys", "design": {"base": "Si", "second": "Te", "second_percent": 37, "third": "Ge", "third_percent": 19, "fourth": null, "fourth_percent": 0}, "nominal_atomic_percent": {"Ge": 19.0, "Si": 44.0, "Te": 37.0}, "method": "One cell of this glass, which learned potentials quenched from the melt and DFT then relaxed. One cell's values scatter about the glass's. The melts were cooled under a load, which was chosen to bring six trial glasses near their measured densities. So fast a quench leaves more disorder than a real glass has, and the composition may really crystallise or unmix. VASP then calculated the cells in r²SCAN+rVV10 at one k-point, without spin. A learned potential proposes how the ions follow a strain or a field, and directions in which it slides are pinned. That can leave one cell's modulus a fifth too high. The moduli are Voigt's averages, an upper bound. Neighbours are counted within 0.4 Å of the sum of their covalent radii but not across four-membered rings, and their means are over the atoms. The mean bond length averages each kind of bond's median. The formation energy is from the elements' crystals and molecules, with no correction. The electrons' responses are plain r²SCAN's. The spectrum is of independent electrons on a finer mesh, with the empty bands raised by HSE06's shift. Tauc's line is fitted where α is 100,000 to 400,000 per cm. The index is at 1550 nm, from that spectrum alone. The index leaves out the defects' absorption, below the Tauc gap or under 0.25 eV in r²SCAN. A nearly gapless cell's index can be a fifth from the others'.", "check_against_measurements": {"summary": "Against measurements on chalcogenide films and glasses, this method's mean error, and its root-mean-square error in a change, were: density 3% low and 4% (32 cases, and 1 with no value); Young's modulus 14% low and 20% (32 cases); index 7% high and 11% (18 cases); dielectric constant κ 4% high and 24% (8 cases, and 2 with no value); Tauc gap 22% low and 29% (27 cases). Over amorphous materials of all sorts, they were 1% high and 2% for 50 bond lengths, and 1% high and 13% for 53 coordination numbers. Between like materials the Tauc gap did no better than predicting no change. There were too few cases to judge dielectric constant κ. No formation energy or thermal conductivity was compared.", "properties": {"density": {"bar": "met", "least_change_taken_as_resolved": "10%"}, "Young's modulus": {"bar": "missed, with an error in a change of 20%, against a bar of 13% and 44% for predicting no change", "least_change_taken_as_resolved": "22%"}, "refractive index": {"bar": "missed, with an error in a change of 11%, against a bar of 3.5% and 22% for predicting no change", "least_change_taken_as_resolved": "13%"}, "mean bond length": {"bar": "missed, with an error in a change of 2.7% among films, against a bar of 2% and 22% for predicting no change", "least_change_taken_as_resolved": "4%"}, "mean coordination number": {"bar": "missed, with an error in a change of 13% (15% among films), against a bar of 10% and 69% for predicting no change", "least_change_taken_as_resolved": "17%"}}, "failed": {"Tauc gap, between like materials": "an error in a change of 29%, against a bar of 9% and 24% for predicting no change"}}, "atoms_in_the_cell": {"Ge": 19, "Si": 44, "Te": 37}, "density_g_per_cm3": 4.332, "youngs_modulus_gpa": 45.947, "mean_coordination": 3.24, "mean_bond_length_angstrom": 2.495, "formation_energy_ev_per_atom": 0.097, "static_dielectric_constant": 16.529, "refractive_index": 3.844, "tauc_gap_ev": 0.786, "bulk_modulus_gpa": 29.547, "shear_modulus_gpa": 18.514, "electronic_dielectric_constant": 12.373, "hse06_gap_between_levels_at_gamma_ev": 0.856, "failures": [], "structure_from_the_learned_potential": {"cubic_cell_side_angstrom": 14.056, "positions_angstrom": {"Ge": [[12.513, 5.275, 12.155], [3.111, 8.048, 3.276], [0.509, 12.256, 11.216], [4.935, 5.057, 1.195], [13.151, 2.254, 9.957], [4.094, 7.368, 1.035], [5.291, 0.674, 6.048], [6.679, 12.74, 6.174], [11.626, 3.367, 0.169], [7.268, 4.559, 0.465], [9.404, 5.308, 6.699], [9.184, 13.866, 11.685], [8.717, 0.497, 9.238], [5.116, 1.271, 13.541], [5.381, 4.917, 3.638], [8.273, 13.785, 4.631], [6.483, 7.593, 10.666], [1.83, 10.619, 1.163], [0.289, 0.025, 9.463]], "Si": [[13.1, 13.349, 7.519], [7.113, 3.377, 4.188], [2.976, 0.566, 6.196], [3.011, 8.818, 10.068], [6.611, 7.009, 4.025], [3.6, 4.599, 5.192], [4.23, 10.893, 0.987], [4.183, 9.634, 4.828], [7.919, 10.281, 3.723], [12.821, 9.272, 12.957], [9.211, 5.837, 9.06], [13.231, 13.898, 1.54], [1.251, 10.362, 7.422], [5.694, 9.065, 0.794], [2.538, 2.519, 4.958], [5.838, 11.232, 4.411], [9.657, 1.352, 5.647], [2.118, 10.739, 5.315], [12.446, 11.534, 12.293], [8.538, 4.085, 2.48], [1.266, 12.922, 1.199], [9.265, 12.138, 3.14], [6.45, 1.173, 3.954], [2.345, 7.388, 13.476], [12.474, 3.678, 4.487], [7.412, 8.523, 2.286], [2.087, 1.115, 8.307], [9.859, 5.959, 2.972], [5.364, 2.306, 7.831], [4.787, 12.442, 2.629], [2.222, 10.515, 11.534], [8.805, 6.788, 4.91], [12.367, 13.879, 3.701], [1.856, 13.059, 4.923], [9.356, 7.515, 1.276], [1.114, 9.368, 13.323], [7.578, 2.547, 8.386], [11.779, 13.104, 13.926], [0.264, 2.47, 5.383], [4.082, 11.531, 12.732], [11.154, 1.813, 3.96], [13.893, 0.11, 5.417], [8.349, 3.204, 6.248], [2.75, 13.602, 2.853]], "Te": [[2.006, 13.705, 12.964], [11.511, 1.093, 12.367], [0.621, 3.803, 11.349], [1.52, 8.006, 8.21], [0.681, 3.295, 7.798], [4.023, 1.538, 9.821], [11.599, 8.774, 1.124], [13.824, 2.271, 1.254], [9.799, 1.995, 1.814], [12.848, 10.851, 7.796], [11.413, 11.644, 4.33], [3.354, 6.628, 11.305], [9.472, 12.297, 0.598], [2.95, 11.939, 8.297], [11.972, 5.066, 6.536], [7.451, 2.459, 12.983], [12.314, 5.402, 2.597], [5.891, 13.193, 12.117], [5.537, 8.002, 6.18], [6.384, 0.07, 1.62], [10.999, 0.866, 7.772], [8.732, 6.303, 13.214], [9.346, 9.174, 5.547], [12.737, 7.778, 10.981], [0.804, 9.5, 3.298], [1.102, 5.504, 0.485], [4.772, 4.765, 7.405], [7.209, 4.582, 9.918], [5.242, 9.465, 9.141], [6.279, 9.689, 12.48], [1.811, 6.258, 4.7], [3.186, 1.992, 2.611], [3.173, 3.826, 13.678], [8.96, 8.23, 9.576], [10.932, 4.217, 10.165], [7.597, 12.262, 8.541], [10.483, 11.654, 10.725]]}}, "structure_relaxed_by_dft": {"cubic_cell_side_angstrom": 14.116, "positions_angstrom": {"Ge": [[12.58, 5.33, 12.223], [3.1, 8.086, 3.344], [0.565, 12.338, 11.277], [4.963, 5.14, 1.248], [12.993, 2.118, 10.155], [4.035, 7.41, 1.088], [5.304, 0.653, 6.1], [6.71, 12.761, 6.163], [11.664, 3.563, 0.238], [7.261, 4.56, 0.455], [9.477, 5.298, 6.69], [9.199, 13.861, 11.672], [8.83, 0.417, 9.189], [4.982, 1.141, 13.653], [5.405, 4.97, 3.699], [8.281, 13.849, 4.598], [6.378, 7.516, 10.58], [1.871, 10.709, 1.184], [0.28, 0.062, 9.526]], "Si": [[13.205, 13.488, 7.511], [7.118, 3.373, 4.214], [2.984, 0.577, 6.261], [2.886, 8.872, 10.18], [6.622, 7.063, 4.114], [3.649, 4.614, 5.278], [4.279, 10.941, 0.992], [4.181, 9.693, 4.863], [7.964, 10.32, 3.694], [12.864, 9.407, 13.118], [9.359, 5.842, 9.056], [13.29, 13.932, 1.559], [1.238, 10.497, 7.465], [5.676, 9.067, 0.875], [2.573, 2.538, 4.972], [5.872, 11.248, 4.407], [9.718, 1.322, 5.612], [2.117, 10.812, 5.352], [12.549, 11.637, 12.367], [8.528, 4.065, 2.488], [1.298, 13.016, 1.17], [9.297, 12.202, 3.116], [6.425, 1.177, 3.968], [2.286, 7.42, 13.582], [12.536, 3.627, 4.42], [7.423, 8.52, 2.325], [2.055, 1.162, 8.344], [9.846, 5.957, 2.992], [5.442, 2.305, 7.878], [4.841, 12.489, 2.641], [2.217, 10.556, 11.681], [8.826, 6.814, 4.945], [12.405, 13.927, 3.703], [1.884, 13.141, 4.951], [9.386, 7.53, 1.296], [1.094, 9.427, 13.456], [7.676, 2.465, 8.376], [11.829, 13.185, 13.977], [0.294, 2.498, 5.363], [4.321, 11.276, 12.739], [11.18, 1.791, 3.905], [13.967, 0.136, 5.386], [8.418, 3.187, 6.235], [2.788, 13.658, 2.867]], "Te": [[1.839, 13.974, 13.006], [11.474, 1.117, 12.433], [0.549, 3.688, 11.432], [1.417, 8.131, 8.282], [0.617, 3.296, 7.824], [4.014, 1.636, 9.846], [11.666, 8.78, 1.236], [13.842, 2.262, 1.317], [9.808, 1.993, 1.774], [12.89, 10.984, 7.779], [11.422, 11.71, 4.364], [3.213, 6.647, 11.364], [9.534, 12.232, 0.566], [2.977, 12.046, 8.303], [12.066, 5.204, 6.349], [7.325, 2.413, 13.087], [12.311, 5.399, 2.557], [5.859, 13.19, 12.12], [5.561, 8.102, 6.277], [6.438, 0.056, 1.628], [11.114, 0.983, 7.74], [8.858, 6.25, 13.292], [9.388, 9.221, 5.537], [12.691, 7.877, 11.168], [0.825, 9.573, 3.327], [1.077, 5.473, 0.491], [4.946, 4.794, 7.44], [7.568, 4.364, 10.06], [5.141, 9.575, 9.27], [6.365, 9.541, 12.584], [1.845, 6.296, 4.812], [3.293, 1.984, 2.628], [3.246, 3.923, 13.778], [8.798, 8.224, 9.492], [11.583, 4.848, 9.725], [7.851, 12.187, 8.418], [10.493, 11.575, 10.907]]}}, "run_times": ["melt and quench on a learned NEP in LAMMPS, and an anneal on PET-MAD-S 1.6, 6 runs (100 atoms): 935 to 1,302 s each on 4 vCPUs (AMD EPYC, Intel Xeon).", "r²SCAN+rVV10 relaxation in VASP, 6 runs (100 atoms): 281 to 980 s each on 16 vCPUs (AMD EPYC, Intel Xeon).", "r²SCAN response to a field in VASP, 4 runs (100 atoms): 1,963 to 2,495 s each on 16 vCPUs (AMD EPYC).", "r²SCAN+rVV10 force constants in VASP, 4 runs (100 atoms): 357 to 647 s each on 16 vCPUs (AMD EPYC, Intel Xeon).", "r²SCAN+rVV10 elastic constants in VASP, 6 runs (100 atoms): 648 to 1,230 s each on 16 vCPUs (AMD EPYC, Intel Xeon).", "HSE06 levels in VASP, 4 runs (100 atoms): 138 to 201 s each on 16 vCPUs (AMD EPYC, Intel Xeon).", "r²SCAN optical spectrum in VASP, 4 runs (100 atoms): 368 to 525 s each on 16 vCPUs (AMD EPYC, Intel Xeon)."]}